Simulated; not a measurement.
{"formula": "Li2SrMnCl6", "space_group": "R3", "property": "magnetocrystalline anisotropy and orbital moments", "method": {"name": "r²SCAN with spin–orbit coupling, in the projected form, by second variation", "program": "dft", "known_error": "On insulators with first-row d³ or high-spin d⁵ ions in our tests, it missed the measured anisotropy by up to 0.35 meV per magnetic atom. On eight of those in the DFT code, second variation missed by up to 0.13 meV, which was half of that crystal's measured value, and gave the wrong sign for one with a tiny anisotropy. r²SCAN has no unique form for spins that can tilt. On 60 random magnets with small cells, in the DFT code but with older PAW data and coarser k-meshes, the spin–orbit part in its multicollinear form, which we trust less, differed from the projected form's by a median of 21%, and had the other sign for 6. In the projected form, second variation came within 10% of self-consistent runs for 56 of the 58 of those that had both."}, "notes": ["These values belong to the calculated collinear order, which may well not be the real one, and another order would have others.", "The anisotropy is for 0 K, and includes the dipolar energy. We haven't tested the orbital moments against measurements.", "The remaining notes are on the crystal's structure and ground state.", "In our tests on five chlorides and bromides, the gap in r²SCAN with a U was up to 1.5 eV too narrow.", "r²SCAN+U can choose the wrong magnetic order, or give one to a crystal that really has none."], "caution": "Some of these results are doubtful; see the notes after them.", "values": {"anisotropy_constant_MJ_per_m3": -0.001, "anisotropy_energy_meV_per_magnetic_atom": -0.0015, "easy_plane_at_right_angles_to": "c", "direction_is_clear_of_the_known_error": false, "spin_magnetisation_T": 0.25, "orbital_moments_μB": {"spins along c": {"Mn": 0.004}, "spins along a": {"Mn": 0.004}}}, "structure": {"cell": {"a": 6.629, "c": 18.12}, "sites": [["Li", "3a", 0, 0, 0], ["Li", "3a", 0, 0, 0.4931], ["Sr", "3a", 0, 0, 0.2026], ["Mn", "3a", 0, 0, 0.6931], ["Cl", "9b", 0.0037, 0.3393, 0.7606], ["Cl", "9b", 0.0161, 0.6184, 0.2673]], "relaxed_in": "r²SCAN+U (U = 1.7 eV on Mn)", "starting_structure": "a calculated one from the Alexandria database"}, "ground_state": {"method": "r²SCAN+U", "program": "dft", "energy_above_hull_meV_per_atom": 45, "magnetic_order": "ferromagnetic", "kind_of_order_is_decided_in_this_method": false}, "notes_on_the_results": {"notes": ["Spin–orbit coupling is added to the collinear state by second variation. In r²SCAN the spin moments within atomic spheres are Mn 4.48 μB. This calculation leaves out the U, so its moments and gap differ from the ground state's. Without spin–orbit coupling, and on a rough k-mesh, the gap is about 4.0 eV.", "The spins come out lying in the plane at right angles to c. Along c they cost 0.0015 meV per magnetic atom more, so K = −0.0010 MJ/m³. K is less than semilocal functionals usually miss by in an insulator, so which direction is easier isn't settled.", "In meV per magnetic atom, the energy along a less that along c is made of +0.0010 from spin–orbit coupling in second variation and −0.0025 from the dipolar fields between the atoms (without a sample's shape). Half the change in each element's spin–orbit energy is Li +0.0000, Sr −0.0011, Mn +0.0010, Cl +0.0011. That splits what two elements cause together equally between them, and would add up to the first part if second order were exact.", "Orbital moments are means over a site's atoms, projected on orthogonalised (Löwdin) atomic orbitals, in second variation, and positive where parallel to the atom's spin.", "The anisotropy field 2|K|/M would be 0.0104 T, but no field, magnetic hardness or energy product is given as a value, since K's sign isn't settled.", "The dipolar part is summed over the spin density of the run without spin–orbit coupling. It leaves out each atom's field on itself, taking an atom to be all the points that lie nearest to it. With touching spheres as the atoms, it would be −0.0021 meV per magnetic atom, in place of −0.0025.", "In its projected form, r²SCAN sees the spin density only along the direction that is being tested, so a tilt of the spins away from that direction has no exchange field.", "The finest k-mesh has 400 points, with a smearing of 0.05 eV. The directions are compared by their free energies at that smearing. The PAW data and the cutoff, of 528 eV, are the defaults of the DFT code.", "The remaining notes are on the crystal's structure and ground state.", "The magnetic order is undecided, since the lowest states are too close to rank with confidence.", "The gap depends on the order: in r²SCAN+U and on the same k-points, another state, with opposed spins and no net moment, has a gap that is 0.06 eV wider."]}, "run_times": {"this_property": ["r²SCAN single point (10 atoms, 50 k-points, spin-polarised): 12 s on 4 vCPUs (Intel Xeon).", "NumPy and SciPy, dipolar sum over the spin density: 8 s on 4 vCPUs (Intel Xeon).", "r²SCAN single point with force-theorem magnetic anisotropy, continued from the converged state, 2 runs (10 atoms, 50 k-points, spin-polarised): 24 s and 77 s (400-point k-mesh for the non-self-consistent bands) on 4 vCPUs (Intel Xeon).", "Together these used 8.1 vCPU-minutes."]}}